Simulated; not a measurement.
{"formula": "PdAuTe3", "space_group": "P2_1/m", "property": "band gap", "method": {"name": "HSE06, without phonons or spin–orbit coupling, but for the values that name the coupling", "program": "dft", "known_error": "In our tests HSE06 closed several narrow gaps, of up to 0.3 eV, and an optical one of 0.75 eV. A zero can also be false where the real crystal has a lower symmetry."}, "notes": ["The calculation keeps the crystal's symmetry, so it could miss a gap that needs orbitals or charges to order, or atoms to pair."], "caution": "The crystal's structure or ground state is in some doubt; see the notes after the results.", "values": {"band_gap_eV": 0.0, "band_gap_with_spin_orbit_eV": 0.0}, "structure": {"cell": {"a": 7.098, "b": 4.119, "c": 9.642, "beta": 112.16}, "sites": [["Pd", "2e", 0.2295, 0.25, 0.1657], ["Au", "2e", 0.1076, 0.25, 0.6027], ["Te", "2e", 0.6374, 0.25, 0.2666], ["Te", "2e", 0.7505, 0.25, 0.6428], ["Te", "2e", 0.8167, 0.25, 0.0276]], "relaxed_in": "r²SCAN+rVV10", "starting_structure": "a calculated one from the Alexandria database"}, "ground_state": {"method": "r²SCAN+rVV10", "program": "dft", "energy_above_hull_meV_per_atom": 112, "band_gap_eV": 0.0, "band_gap_with_spin_orbit_eV": 0.0, "magnetic_order": "none"}, "notes_on_the_results": {"notes": ["When HSE06 is made self-consistent with spin–orbit coupling, there is still no gap.", "The remaining notes are on the crystal's structure and ground state.", "Started from a learned potential's guess instead, DFT relaxes the crystal into another form, with space group P2_1/m and 24.06 Å³ per atom, which is 55 meV per atom lower, and which the energy above the hull doesn't count."]}, "run_times": {"this_property": ["HSE06 single point with band energies (10 atoms, 70 k-points, bands at 12 k-points): 37 s on 16 vCPUs (Intel Xeon).", "HSE06 single point (10 atoms, 70 k-points): 48 s on 16 vCPUs (Intel Xeon).", "r²SCAN+SOC single point with band energies (10 atoms, 96 k-points, with a search for the band edges over many further k-points): 23 s on 16 vCPUs (Intel Xeon).", "HSE06+SOC single point with band energies (10 atoms, 70 k-points, bands at 4 k-points): 6.9 min on 32 vCPUs (Intel Xeon).", "r²SCAN single point (10 atoms, 36 k-points): 10 s on 4 vCPUs (Intel Xeon).", "r²SCAN single point (10 atoms, 324 k-points): 18 s on 16 vCPUs (Intel Xeon).", "r²SCAN single point with band energies (10 atoms, 168 k-points, bands at 252 k-points): 23 s on 16 vCPUs (Intel Xeon).", "Together these used 4.3 vCPU-hours."]}}